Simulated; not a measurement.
{"formula": "RhAsCl2", "space_group": "P3m1", "property": "effective masses", "method": {"name": "r²SCAN+rVV10 without spin–orbit coupling or phonons, as the bare bands' conductivity masses, averaged over each edge's carriers at 300 K", "program": "The DFT code and BoltzTraP2 26.3.1", "known_error": "We have no test on the edges of a gap that may lie between d levels, whose masses depend strongly on the functional."}, "notes": ["A carrier's mass is the harmonic mean over directions.", "The distance to the next band is the least at one k-point, among the states within 0.1 eV of the edge.", "Coordinates of k are in the reciprocal axes of the conventional cell.", "The remaining notes are on the crystal's structure and ground state.", "In our tests on compounds of Rh, Ir, Pd, Pt or Au with oxygen or a halogen, the gap in r²SCAN+rVV10 was typically 30 to 50% narrower than HSE06's, which may itself be too wide."], "structure": {"cell": {"a": 3.598, "c": 7.644}, "sites": [["Rh", "1a", 0, 0, 0], ["As", "1b", "1/3", "2/3", 0.1436], ["Cl", "1b", "1/3", "2/3", 0.4242], ["Cl", "1c", "2/3", "1/3", 0.8023]], "relaxed_in": "r²SCAN+rVV10", "starting_structure": "a calculated one from the Alexandria database"}, "values": {"electron_mass_mₑ": 0.67, "electron_masses_by_direction_mₑ": {"in the ab plane": 0.6, "along c": 0.85}, "electron_density_of_states_mass_mₑ": 1.0, "effective_density_of_conduction_states_at_300_K_per_cm3": 2.6e+19, "conduction_bottom_at": "H", "distance_to_the_next_conduction_band_eV": 1.16, "hole_mass_mₑ": 1.9, "hole_masses_by_direction_mₑ": {"in the ab plane": 1.7, "along c": 2.3}, "hole_density_of_states_mass_mₑ": 6.6, "effective_density_of_valence_states_at_300_K_per_cm3": 4.3e+20, "valence_top_at": "near k = (0.3, 0, 0.23)", "distance_to_the_next_valence_band_eV": 0.04}, "ground_state": {"method": "r²SCAN+rVV10", "program": "dft", "energy_above_hull_meV_per_atom": 1, "magnetic_order": "none"}, "run_times": {"this_property": ["r²SCAN+rVV10 single point with band energies, 6 runs (4 atoms, 144 k-points): from 6 s (bands at 1 k-point) to 22 s (bands at 320 k-points) on 4 vCPUs (Intel Xeon), summing to 90 s.", "BoltzTraP2, band interpolation and Boltzmann transport (4 atoms, 3 bands, 548 irreducible k-points): 18 s on 4 vCPUs (AMD EPYC).", "Together these used 7.2 vCPU-minutes."]}}